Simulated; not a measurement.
{"series": "A radical breaks one of a surface atom's bonds (the etchant: H; the surface: Si(111), with one F on each top Si atom; the site: 1; the atom's end groups at first: F; the atom that the radical attacks: the reacting one; the kind of bond: one to the solid; the earlier steps' gas: F₂)", "what_changes": "the number of earlier steps on that atom", "about": "These values are gathered from the members' own records, and the series may have further members that aren't given here. A pair of members is compared in the methods that have both. The methods disagree on it if two put it in opposite orders, each by more than any stated margin, and it's otherwise too close to tell if one is within that margin. Signs are counted likewise. A percentage is null where the mean size is within the margin. Agreement between methods doesn't show that they're right.", "quantities": [{"quantity": "the barrier from the lowest earlier minimum on the surface to the saddle, in eV"}, {"quantity": "the largest rise on the whole way from the reactants to the products, any desorption included, in eV"}, {"quantity": "the saddle's energy from the gas, in eV"}, {"quantity": "the adsorption energy, in eV", "methods_and_checks": ["Plane-wave PAW DFT on slabs in the DFT code, with no zero-point terms. A learned potential proposed the structures, r²SCAN+rVV10 converged them, and any other method is a single point on those. For five abstractions of H from silanes and germane by H or Br atoms in the gas, whose measured activation energies are 0.03 to 0.22 eV, r²SCAN+rVV10 and HSE06-D3(BJ) gave no barrier, and CCSD(T) on r²SCAN+rVV10's paths was 67% too low, so all missed our mark. The highest step of one atom's removal didn't predict the measured activation energies of eight whole etches of Si and SiO₂, and missed our mark. Three of those, all by halogens or their atoms, had a stage for which no path to a stable product was found, and the other five were off by 0.8 eV on average (about 80%). RPBE has no dispersion term, so can put a state that dispersion binds, as it does a large adsorbed molecule, far too high. The methods' agreement is therefore also counted without it. A value “on a cluster” is a hybrid's on the slab, corrected to the named method on a cluster that is cut from it, and so isn't independent of that hybrid's."], "agreement": {"margin": 0.03, "all methods but CCSD(T) on a cluster and RPBE and ωB97M-V on a cluster": {"on_each_pair's_order": {"agree": 0, "disagree": 0, "too_close_to_tell": 1}}, "all methods": {"on_each_pair's_order": {"agree": 0, "disagree": 0, "too_close_to_tell": 1}}, "HSE06-D3(BJ) against r²SCAN+rVV10": {"on_each_pair's_order": {"agree": 0, "disagree": 0, "too_close_to_tell": 1}, "mean_difference": 0.035, "mean_absolute_difference_as_percent_of_the_mean_size": 87.5}, "rev-vdW-DF2 against r²SCAN+rVV10": {"on_each_pair's_order": {"agree": 0, "disagree": 0, "too_close_to_tell": 1}, "mean_difference": 0.0, "mean_absolute_difference_as_percent_of_the_mean_size": 25.0}, "CCSD(T) on a cluster against r²SCAN+rVV10": {"on_each_pair's_order": {"agree": 0, "disagree": 0, "too_close_to_tell": 1}, "mean_difference": 0.035, "mean_absolute_difference_as_percent_of_the_mean_size": 87.5}, "RPBE against r²SCAN+rVV10": {"on_each_pair's_order": {"agree": 0, "disagree": 0, "too_close_to_tell": 1}, "mean_difference": 0.08, "mean_absolute_difference_as_percent_of_the_mean_size": 200.0}, "ωB97M-V on a cluster against r²SCAN+rVV10": {"on_each_pair's_order": {"agree": 0, "disagree": 0, "too_close_to_tell": 1}, "mean_difference": 0.065, "mean_absolute_difference_as_percent_of_the_mean_size": 162.5}}}, {"quantity": "the reaction energy, in eV", "methods_and_checks": ["Plane-wave PAW DFT on slabs in the DFT code, with no zero-point terms. A learned potential proposed the structures, r²SCAN+rVV10 converged them, and any other method is a single point on those. For five abstractions of H from silanes and germane by H or Br atoms in the gas, whose measured activation energies are 0.03 to 0.22 eV, r²SCAN+rVV10 and HSE06-D3(BJ) gave no barrier, and CCSD(T) on r²SCAN+rVV10's paths was 67% too low, so all missed our mark. The highest step of one atom's removal didn't predict the measured activation energies of eight whole etches of Si and SiO₂, and missed our mark. Three of those, all by halogens or their atoms, had a stage for which no path to a stable product was found, and the other five were off by 0.8 eV on average (about 80%). RPBE has no dispersion term, so can put a state that dispersion binds, as it does a large adsorbed molecule, far too high. The methods' agreement is therefore also counted without it. A value “on a cluster” is a hybrid's on the slab, corrected to the named method on a cluster that is cut from it, and so isn't independent of that hybrid's."]}]}